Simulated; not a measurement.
{"formula": "Ba2RuF8", "space_group": "C2/m", "property": "electronic permittivity and Born charges", "method": {"name": "HSE06 perturbation theory, with the ions held, on the structure from r²SCAN, in its magnetic order", "program": "dft", "known_error": "In our tests of HSE06 on 15 magnetic insulators, beside four in which it gave no value or didn't finish, the electronic permittivity was typically 6% from the measured one, and no crystal's mean error was much over 10%, except in two compounds of Eu, whose values were 20 and 51% too high, but no tested crystal had a moment on a 4d or 5d metal."}, "notes": ["The indices and the reflectance, at normal incidence, hold well below the gap and above the vibrations, and the polarisability is by Clausius and Mossotti's relation. A single permittivity is a mean over directions, and the single index and the reflectance follow from the mean electronic permittivity. The principal indices are listed lowest first, and the birefringence is their spread.", "Tensors have x along a and y in the plane of a and b, and a Born tensor is that of the atom at its site's listed position, with a row for each direction of the field. An element's sites are numbered in the structure's order.", "The structure's stability wasn't tested in HSE06.", "The remaining notes are on the crystal's structure and ground state.", "r²SCAN can choose the wrong magnetic order, or give one to a crystal that really has none."], "caution": "Some of these results are doubtful; see the notes after them.", "structure": {"cell": {"a": 10.683, "b": 7.989, "c": 4.94, "beta": 110.08}, "sites": [["Ba", "4i", 0.3356, 0, 0.6385], ["Ru", "2a", 0, 0, 0], ["F", "4i", 0.1071, 0, 0.7702], ["F", "4i", 0.4097, 0, 0.1922], ["F", "8j", 0.1191, 0.1691, 0.2455]], "relaxed_in": "r²SCAN", "starting_structure": "a calculated one from the Alexandria database"}, "values": {"electronic_permittivity": 2.28, "refractive_index": 1.51, "principal_refractive_indices": [1.475, 1.522, 1.53], "birefringence": 0.055, "reflectance_below_the_gap": 0.041, "electronic_polarisability_Å3_per_formula_unit": 14.1, "electronic_permittivity_tensor": [[2.34, 0, 0.01], [0, 2.18, 0], [0.01, 0, 2.32]], "born_charges_e": [{"site": "Ba", "mean": 2.71, "tensor": [[2.89, 0, 0.1], [0, 2.38, 0], [0.01, 0, 2.86]]}, {"site": "Ru", "mean": 3.84, "tensor": [[4.19, 0, -0.31], [0, 3.31, 0], [-0.12, 0, 4.02]]}, {"site": "F1", "mean": -1.08, "tensor": [[-1.82, 0, 0.77], [0, -0.42, 0], [0.8, 0, -1.0]]}, {"site": "F2", "mean": -1.28, "tensor": [[-1.46, 0, 0.13], [0, -0.75, 0], [0.19, 0, -1.65]]}, {"site": "F3", "mean": -1.13, "tensor": [[-0.86, -0.38, -0.42], [-0.39, -1.43, -0.54], [-0.47, -0.53, -1.11]]}]}, "ground_state": {"method": "r²SCAN", "program": "dft", "energy_above_hull_meV_per_atom": 36, "magnetic_order": "antiferromagnetic", "kind_of_order_is_decided_in_this_method": false}, "notes_on_the_results": {"notes": ["Where the gap without exact exchange is narrow or closed, as it is here, HSE06's electronic permittivity can be far off.", "The remaining notes are on the crystal's structure and ground state.", "The magnetic order is undecided, since the lowest states are too close to rank with confidence.", "The gap depends on the order: in r²SCAN and on the same k-points, another state, with a net moment of 2.0 μB per formula unit, has a gap that is 0.07 eV narrower.", "Without a U, the gap in r²SCAN of a compound with moments on an open d shell can be several times too narrow.", "The ground state leaves out spin–orbit coupling, which is strong on Ru, and can change or remove the moments, and with them the order and any gap."]}, "run_times": {"this_property": ["HSE06 single point (22 atoms, 18 k-points, spin-polarised): 51 s on 16 vCPUs (AMD EPYC).", "HSE06 DFPT permittivity and Born charges with their ground state (22 atoms, 18 k-points, further k-points of its own for the field's response, spin-polarised): 4.2 min on 32 vCPUs (AMD EPYC).", "Together these used 2.4 vCPU-hours."]}}